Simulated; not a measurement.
{"formula": "HfTi2Pd4As4", "space_group": "Pm", "property": "Bader charges", "method": {"name": "r²SCAN, with Bader's analysis of the density", "program": "our DFT code", "known_error": "In our tests on over 100 crystals, our DFT code's and VASP's mean charges of an element differed by 0.01 e in the median, and by about 0.3 e at most, in perchlorates, where our DFT code's match a calculation with all the electrons."}, "notes": ["Sites are numbered by element in the order of the structure's list, and are given only where an element's atoms differ by 0.05 e or more.", "A Bader charge is not an oxidation state: in a salt it's usually smaller, and in an alloy it also counts how the atoms share the space.", "Our own script averages the atoms' charges, and gives any maximum of the density on a bond between two like atoms of a non-metal or metalloid to those atoms.", "Electrons between the atoms, as in an electride, count as an atom's unless the density has a maximum there.", "The values leave out spin–orbit coupling."], "values": {"mean_charges_e": {"Hf": 1.8, "Ti": 1.46, "Pd": -0.45, "As": -0.73}, "charges_of_unlike_sites_e": {"Pd1": -0.48, "Pd2": -0.51, "Pd3": -0.39, "Pd4": -0.41, "As1": -0.73, "As2": -0.94, "As3": -0.75, "As4": -0.52}, "mean_basin_volumes_Å3": {"Hf": 13.5, "Ti": 10.7, "Pd": 17.9, "As": 20.3}}, "structure": {"cell": {"a": 6.401, "b": 3.852, "c": 7.615, "beta": 90.65}, "sites": [["Hf", "1a", 0, 0, 0], ["Ti", "1b", 0.0861, 0.5, 0.379], ["Ti", "1b", 0.5797, 0.5, 0.5044], ["Pd", "1a", 0.3962, 0, 0.2529], ["Pd", "1a", 0.9058, 0, 0.6301], ["Pd", "1b", 0.1802, 0.5, 0.7515], ["Pd", "1b", 0.6894, 0.5, 0.1229], ["As", "1a", 0.3154, 0, 0.5697], ["As", "1a", 0.8019, 0, 0.3202], ["As", "1b", 0.2844, 0.5, 0.0701], ["As", "1b", 0.7546, 0.5, 0.8038]], "relaxed_in": "r²SCAN", "starting_structure": "a calculated one from the Open Quantum Materials Database"}, "ground_state": {"method": "r²SCAN", "program": "our DFT code", "energy_above_hull_meV_per_atom": 19, "magnetic_order": "none"}, "run_times": {"this_property": ["Our DFT code, r²SCAN single point with Bader charges (11 atoms, 480 k-points): 32 s on 16 vCPUs (AMD EPYC)."]}}